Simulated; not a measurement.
{"series": "Guests making the same hops into vacancies of amorphous Zr₆₁Ni₃₉: hop 1, between sites of Zr", "what_changes": "the guest", "about": "These values are gathered from the members' own records, and the series may have further members that aren't given here. A pair of members is compared in the methods that have both. The methods disagree on it if two put it in opposite orders, each by more than any stated margin, and it's otherwise too close to tell if one is within that margin. Signs are counted likewise. A percentage is null where the mean size is within the margin. Agreement between methods doesn't show that they're right.", "quantities": [{"quantity": "the energy of putting the guest on that site, against both elements, in eV", "methods_and_checks": ["Plane-wave PAW DFT, on paths that a learned potential proposed, in cells of 100 to 120 atoms that learned potentials quenched. The other methods are single points on them, and PBEsol's and RPBE's are scaled to their own volumes. This missed its check. In 14 cases in glasses of metals alone, changes between guests in the main method's mean activation over the host's own atom were set against those in measured activation energies of diffusion (Hahn et al., 1987; Dörner and Mehrer, 1991; Sharma et al., 1994; Faupel et al., 2003). They were off by a mean of 0.28 eV, or 99% of their measured size, and 3 of the 6 over 0.3 eV had the right sign. No barrier, binding, substitution energy or vacancy's energy was checked by itself. Sites differ, and one guest's barriers in one host scatter by a median 60% of their mean."], "members": [{"member": "Al", "r²SCAN": -0.79, "PBEsol": -0.7, "RPBE": -0.67}, {"member": "Cu", "r²SCAN": 0.51, "PBEsol": 0.49, "RPBE": 0.47}, {"member": "Sb", "r²SCAN": -1.14, "PBEsol": -1.09, "RPBE": -0.86}, {"member": "Au", "r²SCAN": -0.6, "PBEsol": -0.63, "RPBE": -0.49}], "agreement": {"margin": 0.05, "all methods": {"on_each_member's_sign": {"agree": 4, "disagree": 0}, "on_each_pair's_order": {"agree": 6, "disagree": 0}}, "PBEsol against r²SCAN": {"on_each_member's_sign": {"agree": 4, "disagree": 0}, "on_each_pair's_order": {"agree": 6, "disagree": 0}, "mean_difference": 0.0225, "mean_absolute_difference_as_percent_of_the_mean_size": 6.2, "mean_absolute_difference_in_changes_between_members_as_percent_of_their_mean_size": 8.4}, "RPBE against r²SCAN": {"on_each_member's_sign": {"agree": 4, "disagree": 0}, "on_each_pair's_order": {"agree": 6, "disagree": 0}, "mean_difference": 0.117, "mean_absolute_difference_as_percent_of_the_mean_size": 18.1, "mean_absolute_difference_in_changes_between_members_as_percent_of_their_mean_size": 18.9}}}, {"quantity": "the guest's binding to the vacancy, positive where they attract, in eV", "methods_and_checks": ["Plane-wave PAW DFT, on paths that a learned potential proposed, in cells of 100 to 120 atoms that learned potentials quenched. The other methods are single points on them, and PBEsol's and RPBE's are scaled to their own volumes. This missed its check. In 14 cases in glasses of metals alone, changes between guests in the main method's mean activation over the host's own atom were set against those in measured activation energies of diffusion (Hahn et al., 1987; Dörner and Mehrer, 1991; Sharma et al., 1994; Faupel et al., 2003). They were off by a mean of 0.28 eV, or 99% of their measured size, and 3 of the 6 over 0.3 eV had the right sign. No barrier, binding, substitution energy or vacancy's energy was checked by itself. Sites differ, and one guest's barriers in one host scatter by a median 60% of their mean."], "members": [{"member": "Al", "r²SCAN": 0.11, "PBEsol": 0.01, "RPBE": 0.03}, {"member": "Cu", "note": "The vacancy didn't stay open beside this guest."}, {"member": "Sb", "r²SCAN": 0.34, "PBEsol": 0.23, "RPBE": 0.26}, {"member": "Au", "note": "The vacancy didn't stay open beside this guest."}], "agreement": {"margin": 0.05, "all methods": {"on_each_member's_sign": {"agree": 1, "disagree": 0, "too_close_to_tell": 1}, "on_each_pair's_order": {"agree": 1, "disagree": 0}}, "PBEsol against r²SCAN": {"on_each_member's_sign": {"agree": 1, "disagree": 0, "too_close_to_tell": 1}, "on_each_pair's_order": {"agree": 1, "disagree": 0}, "mean_difference": -0.105, "mean_absolute_difference_as_percent_of_the_mean_size": 46.7, "mean_absolute_difference_in_changes_between_members_as_percent_of_their_mean_size": 4.3}, "RPBE against r²SCAN": {"on_each_member's_sign": {"agree": 1, "disagree": 0, "too_close_to_tell": 1}, "on_each_pair's_order": {"agree": 1, "disagree": 0}, "mean_difference": -0.08, "mean_absolute_difference_as_percent_of_the_mean_size": 35.6, "mean_absolute_difference_in_changes_between_members_as_percent_of_their_mean_size": 0.0}}}, {"quantity": "the hop's barrier, in eV", "methods_and_checks": ["Plane-wave PAW DFT, on paths that a learned potential proposed, in cells of 100 to 120 atoms that learned potentials quenched. The other methods are single points on them, and PBEsol's and RPBE's are scaled to their own volumes. This missed its check. In 14 cases in glasses of metals alone, changes between guests in the main method's mean activation over the host's own atom were set against those in measured activation energies of diffusion (Hahn et al., 1987; Dörner and Mehrer, 1991; Sharma et al., 1994; Faupel et al., 2003). They were off by a mean of 0.28 eV, or 99% of their measured size, and 3 of the 6 over 0.3 eV had the right sign. No barrier, binding, substitution energy or vacancy's energy was checked by itself. Sites differ, and one guest's barriers in one host scatter by a median 60% of their mean."], "members": [{"member": "Al", "r²SCAN": 0.86, "PBEsol": 0.83, "RPBE": 0.72}, {"member": "Cu", "note": "Beside this guest, a host atom (Zr) moved into the vacancy, so the guest doesn't make this hop."}, {"member": "Sb", "r²SCAN": 0.6, "PBEsol": 0.63, "RPBE": 0.5}, {"member": "Au", "note": "Beside this guest, a host atom (Zr) moved into the vacancy, so the guest doesn't make this hop."}], "agreement": {"margin": 0.05, "all methods": {"on_each_member's_sign": {"agree": 2, "disagree": 0}, "on_each_pair's_order": {"agree": 1, "disagree": 0}}, "PBEsol against r²SCAN": {"on_each_member's_sign": {"agree": 2, "disagree": 0}, "on_each_pair's_order": {"agree": 1, "disagree": 0}, "mean_difference": 0.0, "mean_absolute_difference_as_percent_of_the_mean_size": 4.1, "mean_absolute_difference_in_changes_between_members_as_percent_of_their_mean_size": 23.1}, "RPBE against r²SCAN": {"on_each_member's_sign": {"agree": 2, "disagree": 0}, "on_each_pair's_order": {"agree": 1, "disagree": 0}, "mean_difference": -0.12, "mean_absolute_difference_as_percent_of_the_mean_size": 16.4, "mean_absolute_difference_in_changes_between_members_as_percent_of_their_mean_size": 15.4}}}, {"quantity": "the energy of forming the vacancy beside the guest and making the hop, over that for the host's own atom, in eV", "methods_and_checks": ["Plane-wave PAW DFT, on paths that a learned potential proposed, in cells of 100 to 120 atoms that learned potentials quenched. The other methods are single points on them, and PBEsol's and RPBE's are scaled to their own volumes. This missed its check. In 14 cases in glasses of metals alone, changes between guests in the main method's mean activation over the host's own atom were set against those in measured activation energies of diffusion (Hahn et al., 1987; Dörner and Mehrer, 1991; Sharma et al., 1994; Faupel et al., 2003). They were off by a mean of 0.28 eV, or 99% of their measured size, and 3 of the 6 over 0.3 eV had the right sign. No barrier, binding, substitution energy or vacancy's energy was checked by itself. Sites differ, and one guest's barriers in one host scatter by a median 60% of their mean."], "members": [{"member": "Al", "r²SCAN": 0.61, "PBEsol": 0.63, "RPBE": 0.49}, {"member": "Cu", "note": "Beside this guest, a host atom (Zr) moved into the vacancy, so the guest doesn't make this hop."}, {"member": "Sb", "r²SCAN": 0.12, "PBEsol": 0.21, "RPBE": 0.02}, {"member": "Au", "note": "Beside this guest, a host atom (Zr) moved into the vacancy, so the guest doesn't make this hop."}], "agreement": {"margin": 0.05, "all methods": {"on_each_member's_sign": {"agree": 1, "disagree": 0, "too_close_to_tell": 1}, "on_each_pair's_order": {"agree": 1, "disagree": 0}}, "PBEsol against r²SCAN": {"on_each_member's_sign": {"agree": 2, "disagree": 0}, "on_each_pair's_order": {"agree": 1, "disagree": 0}, "mean_difference": 0.055, "mean_absolute_difference_as_percent_of_the_mean_size": 15.1, "mean_absolute_difference_in_changes_between_members_as_percent_of_their_mean_size": 14.3}, "RPBE against r²SCAN": {"on_each_member's_sign": {"agree": 1, "disagree": 0, "too_close_to_tell": 1}, "on_each_pair's_order": {"agree": 1, "disagree": 0}, "mean_difference": -0.11, "mean_absolute_difference_as_percent_of_the_mean_size": 30.1, "mean_absolute_difference_in_changes_between_members_as_percent_of_their_mean_size": 4.1}}}]}